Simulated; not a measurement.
{"formula": "LaScMg4", "space_group": "Cm", "property": "magnetic ground state among collinear orders", "method": {"name": "r²SCAN", "program": "dft", "known_error": "On metals with no moment on V to Ni or in an f shell in our tests, it told rightly whether a magnet has a net moment or is an antiferromagnet in 4 of 7, gave moments to 7 of 18 that have no magnetic order, and made weak magnets' moments several times too large. Its competing phases and elements may have used any of our builds. Put on one zero, their energies agreed within 0.13 meV per atom in nine of ten, but about one magnetic run in fifty ended in another state."}, "notes": ["The moments are spins alone, and a site's is that within a sphere whose radius is about 0.4 of its atom's shortest bond.", "The polarisation is averaged over about 0.1 eV."], "caution": "Some of these results are doubtful; see the notes after them.", "structure": {"cell": {"a": 12.656, "b": 3.285, "c": 9.048, "beta": 124.2}, "sites": [["La", "2a", 0, 0, 0], ["Sc", "2a", 0.2059, 0, 0.6549], ["Mg", "2a", 0.4663, 0, 0.3184], ["Mg", "2a", 0.4803, 0, 0.6569], ["Mg", "2a", 0.7401, 0, -0.0026], ["Mg", "2a", 0.7512, 0, 0.3692]], "relaxed_in": "r²SCAN", "starting_structure": "a calculated one from the Alexandria database"}, "values": {"magnetic_order": "ferromagnetic", "kind_of_order_is_decided_in_this_method": false, "net_moment_μB_per_formula_unit": 0.29, "magnetisation_T": 0.022, "site_moments_μB": {"La": 0.03, "Sc": 0.13}, "spin_polarisation_at_fermi_level_percent": 1, "list_of_orders": [{"order": "parallel spins", "energy_meV_per_magnetic_atom": 0}, {"order": "no moments", "energy_meV_per_magnetic_atom": 1.4}]}, "ground_state": {"method": "r²SCAN", "program": "dft", "energy_above_hull_meV_per_atom": 105}, "notes_on_the_results": {"notes": ["By their coarse meshes of k-points, the list's energies can be several meV off.", "The magnetic order is undecided, since the lowest states are too close to rank with confidence. The values are for one of them. DFT often gives a metal weak moments that the real one lacks, so this one's may not be real.", "No state is clearly lower than this one, of those found from seven collinear starts. The list's distances and energies, per Sc, are from rougher runs with fewer k-points, on the structure relaxed from parallel spins. With the full k-points, and relaxed only where that promised a gain, the best other state lies 1.7 meV per Sc higher. One rougher run, whose opposed spins are slight within the atomic spheres, ended 0.2 meV per Sc below parallel spins, and isn't counted among the other states."]}}